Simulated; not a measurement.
{"formula": "KH3Se2O6", "space_group": "Pbcn", "property": "the band gap in LAK, TASK, mTASK or HLE17, semilocal stand-ins for a hybrid", "method": {"name": "a meta-GGA made for gaps, starting from the crystal as relaxed in r²SCAN+rVV10", "program": "VASP 6.6.1", "settings": {"functional": "mTASK"}, "run_in": "mTASK", "in_general": "Each meta-GGA is self-consistent on the ground state's structure and magnetic order, without spin–orbit coupling. Against measured gaps, our mean signed errors for s–p semiconductors and for insulators over 4.5 eV were: TASK +0.1 and −0.5 eV, mTASK +0.4 and +0.5, LAK −0.2 and −2.4, HLE17 −0.3 and −1.7, and r²SCAN −0.6 and −2.5. All were low for oxides with empty d shells, and TASK averaged −0.7 in oxides and fluorides. VASP gives the levels, and our own scripts find the band edges. Any check in GPAW calls Libxc through a wrapper of our own for LAK and HLE17, and makes some of its PAW files afresh.", "caveats": ["In the real crystal, the H of each of the shortest hydrogen bonds lies in one of two places at random. Here it lies midway between them."]}, "structure": {"cell": {"a": 15.927, "b": 6.075, "c": 6.246}, "sites": [["K", "4c", 0, 0.1815, 0.25], ["H", "4c", 0, 0.62, 0.25], ["H", "8d", 0.1751, 0.0649, 0.5356], ["Se", "8d", 0.1505, 0.3208, 0.7971], ["O", "8d", 0.0638, 0.3894, 0.6443], ["O", "8d", 0.1124, 0.1091, 0.9359], ["O", "8d", 0.2103, 0.1889, 0.5973]], "relaxed_in": "r²SCAN+rVV10", "starting_structure": "a calculated one from the Materials Project"}, "values": {"band_gap_in_mTASK_in_eV": 6.23, "excess_of_the_least_direct_gap_over_the_band_gap_in_mTASK_in_eV": 0}, "notes_on_the_results": {"notes": ["Band gap in mTASK, by VASP, on the structure that r²SCAN+rVV10 gave: 6.23 eV, direct, at Γ.", "Band gap in r²SCAN+rVV10 itself, by our DFT code in the ground state: 5.02 eV, direct, at Γ."]}, "run_times": {"this_calculation": ["VASP, mTASK ground state and band-edge search (48 atoms, 18 k-points): 22 min on 16 vCPUs (AMD EPYC)."]}}